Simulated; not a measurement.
{"formula": "PdPtCu3", "space_group": "C2/m", "property": "Bader charges", "method": {"name": "r²SCAN, with Bader's analysis of the density", "program": "our DFT code", "known_error": "In our tests on over 100 crystals, our DFT code's and VASP's mean charges of an element differed by 0.01 e in the median, and by about 0.3 e at most, in perchlorates, where our DFT code's match a calculation with all the electrons."}, "notes": ["Sites are numbered by element in the order of the structure's list, and are given only where an element's atoms differ by 0.05 e or more.", "A Bader charge is not an oxidation state: in a salt it's usually smaller, and in an alloy it also counts how the atoms share the space.", "Our own script averages the atoms' charges, and gives any maximum of the density on a bond between two like atoms of a non-metal or metalloid to those atoms.", "Electrons between the atoms, as in an electride, count as an atom's unless the density has a maximum there.", "The values leave out spin–orbit coupling."], "structure": {"cell": {"a": 13.175, "b": 3.815, "c": 5.237, "beta": 98.15}, "sites": [["Pd", "4i", 0.1005, 0, 0.0333], ["Pt", "4i", 0.3002, 0, 0.6545], ["Cu", "4i", 0.0954, 0, 0.5388], ["Cu", "4i", 0.3029, 0, 0.1578], ["Cu", "4i", 0.4997, 0, 0.2579]], "relaxed_in": "r²SCAN", "starting_structure": "a calculated one from the Alexandria database"}, "values": {"mean_charges_e": {"Pd": -0.23, "Pt": -0.46, "Cu": 0.23}, "charges_of_unlike_sites_e": {"Cu1": 0.22, "Cu2": 0.3, "Cu3": 0.18}, "mean_basin_volumes_Å3": {"Pd": 15.2, "Pt": 17.0, "Cu": 11.0}}, "ground_state": {"method": "r²SCAN", "program": "our DFT code", "energy_above_hull_meV_per_atom": 26, "magnetic_order": "none"}, "run_times": {"this_property": ["Our DFT code, r²SCAN single point with Bader charges (10 atoms, 756 k-points): 25 s on 16 vCPUs (AMD EPYC)."]}}